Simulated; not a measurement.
{"formula": "CaIr5P2", "space_group": "Immm", "property": "Mössbauer parameters", "of": {"nucleus": "193Ir"}, "method": {"name": "r²SCAN", "program": "dft", "known_error": "These runs use's own PAW data, which differ from the ground state's."}, "notes": ["Spin–orbit coupling is left out, which can move the gradients at and beside Ir. In our tests it moved some heavy elements' by next to nothing, and Bi's in Bi₂Se₃ by over half."], "structure": {"cell": {"a": 3.915, "b": 6.809, "c": 9.3}, "sites": [["Ca", "2a", 0, 0, 0], ["Ir", "2d", 0.5, 0, 0.5], ["Ir", "8l", 0, 0.2035, 0.351], ["P", "4j", 0.5, 0, 0.2534]], "relaxed_in": "r²SCAN", "starting_structure": "a calculated one from the Alexandria database"}, "values": {"sites": {"Ir1": {"isomer_shift_mm_per_s": -0.1, "quadrupole_splitting_mm_per_s": 2.3, "Vzz_1e21_V_per_m2": 14.8, "asymmetry": 0.23, "Vzz_axis": "along b"}, "Ir2": {"isomer_shift_mm_per_s": -0.48, "quadrupole_splitting_mm_per_s": -2.03, "Vzz_1e21_V_per_m2": -12.5, "asymmetry": 0.54, "Vzz_axis": "towards a neighbouring P"}}, "mean_isomer_shift_mm_per_s": -0.4}, "ground_state": {"method": "r²SCAN", "program": "dft", "energy_above_hull_meV_per_atom": 58, "magnetic_order": "none"}, "notes_on_the_results": {"notes": ["The parameters are for atoms at rest. Velocities are for the γ ray of 73 keV. The splitting has the sign of eQVzz, for the ground level's tabulated quadrupole moment Q of +751 mb (Stone, IAEA, INDC(NDS)-0833, 2021). A site's number counts its element's sites in the structure's order.", "By Löwdin's projections in the DFT code, Ir1's d orbitals hold 8.01 electrons, and dxy + dx²−y² − (dxz + dyz)/2 − dz² is −0.18, with z along the axis of Vzz; Ir2's d orbitals hold 8.06 electrons, and dxy + dx²−y² − (dxz + dyz)/2 − dz² is +0.14, with z along the axis of Vzz. These counts move charge from anions to cations, so they compare only between sites with like neighbours, and to about 0.03 electron. A positive imbalance makes Vzz more positive, but uneven p orbitals, which aren't counted, often outweigh it.", "The isomer shift is against Ir metal, from the density at the nucleus by a straight line that is fitted to the measured shifts of 7 sites. So few sites make the known error itself unsure, and five of them are complex ions, which we calculated in salts of our own choice."]}, "run_times": {"this_property": ["r²SCAN single point with electric field gradients (8 atoms, 3,600 k-points): 3.6 min on 4 vCPUs (Intel Xeon).", "r²SCAN single point with electric field gradients on a coarser k-mesh as a check (8 atoms, 1,536 k-points): 66 s on 4 vCPUs (Intel Xeon).", "r²SCAN single point (8 atoms, 720 k-points): 31 s on 4 vCPUs (AMD EPYC).", "Together these used 21 vCPU-minutes."]}}